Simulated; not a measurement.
{"compound": "Ga2(CH2SiMe3)4(dmae)2", "formula": "C24H64Ga2N2O2Si4", "g_per_mol": 664.6, "ligands_with_charges_guessed_from_their_bond_lengths": {"CH2SiMe3": "C[Si](C)(C)[CH2-], bound by 1 C in the start", "dmae": "CN(C)CC[O-], bound by 1 N and 1 O to 2 metal atoms in the start"}, "crystal": "This packing is hypothetical. The start is the measured structure of In2(CH2SiMe3)4(dmae)2 (at 150 K, Blake et al., 2011, doi:10.1021/om101166s; COD 4064162), with its In replaced by Ga. A real crystal of the compound, if there is one, may pack or join in another way, which would probably make it less volatile. As it's used here, it's in C2/c and is made of molecules, with 2 C24H64Ga2N2O2Si4 in a primitive cell.", "method": "Plane-wave PAW DFT in VASP 6.6.1, at 520 eV, without spin–orbit coupling. rev-vdW-DF2 relaxed the crystal, with its cell and in its starting symmetry unless a mode at Γ proved clearly unstable, and the free molecule. r²SCAN-D4, r²SCAN+rVV10 and, in all but the dearest crystals, PBE0-D4 are single points on those structures. The compound is taken to stay this crystal and to evaporate whole: melting, other crystal forms, the loss of a ligand and decomposition weren't calculated, so a value doesn't show that it can be sublimed. Each molecule is in a cube that keeps it over 9 Å from its images, with a dipole correction. The crystal's k-mesh is 2×2×1 for its energies, in a primitive cell of 9.7×10.0×21.5 Å, and repeats over at least 10.5 Å for its relaxation. PBE0's exact exchange is cut off at 7 Å in both phases. No other size of molecule was tried in the vapour. Its vibrations weren't calculated, so it has no vapour pressure, and the crystal's stability is untested.", "known_errors": ["In a check against measurements, rev-vdW-DF2 met our marks for enthalpies and temperatures, but missed our mark for changes between like compounds. They're mostly halides, carbonyls, cyclopentadienyls and β-diketonates, with no amide or alkoxide. Some vibrations, single points and gases' shapes were redone after its first scores.", "On 69 measured crystals the enthalpy's mean error was 13% in rev-vdW-DF2, 13% in r²SCAN-D4, 19% in r²SCAN+rVV10 and 11% in PBE0-D4, with biases of +8%, +3%, +17% and +3%. Part of that is the measurements', as two of one compound differ by 13% on average, in the 39 that have several. In rev-vdW-DF2 the change between 92 like pairs was off by 14 kJ/mol (81% of its mean size), with the right sign in 40 of the 53 changes of 10 kJ/mol or more.", "On 29, the kelvins at which a measured pressure is reached were off by 8%, 12%, 8% and 12%, in that order of methods, and the pressures by a mean 1.0, 1.6, 1.0 and 1.7 powers of ten. For the 16 metal-organics, hypothetical packings included, log10 of the calculated pressure over the measured one averaged +1.2, +1.9, +0.1 and +2.4, and 9 M(acac)3's entropies of sublimation were 12 to 20% too high, which r²SCAN+rVV10's high enthalpies offset.", "Hypothetical packings were off by 24% in 25 enthalpies and 15% in 6 temperatures, in rev-vdW-DF2. The worst temperature, ZrBr4's, was off by -44%.", "A second DFT program, our DFT code, repeated 44 early crystals' static energies on the same structures. It differed by a mean 1.5% in r²SCAN+rVV10, but was always lower in rev-vdW-DF2: by 4 to 7% for compounds with carbon, and by up to 18% for halides.", "In small crystals, 680 eV (six tested) or finer grids (five) moved the static energies by 0.6% at most. Another 3 Å on the least vacuum and the mesh's least repeat (eleven) moved them by up to 0.3%, or 2% in SbI3. A larger cell for the vibrations moved six crystals' entropies by up to 1.6%, and their lowest optical modes by up to 7%, but in 39 whose first cell had forces of over 0.04 eV/Å it moved the entropy by up to 6%, and in 17 of those a low mode by 10 to 58%. ", "For a random 30 early molecules of over 35 atoms, a longer search of the gas's shapes, from another seed, gained at most 0.6 kJ/mol (0.3% of the static energy). "], "spin": {"net_unpaired_electrons": "0", "about": "No other spin of the crystal's own molecule was calculated. The monomer's spin was chosen separately."}, "sublimation": [{"change": "Ga2(CH2SiMe3)4(dmae)2, crystal → Ga2(CH2SiMe3)4(dmae)2, gas", "static_energy_kJ_per_mol": {"rev-vdW-DF2": 170.5, "r²SCAN-D4": 151.9, "r²SCAN+rVV10": 172.8, "PBE0-D4": 145.8, "range": "27.0 kJ/mol, 17% of their mean size"}, "enthalpy_at_298_K_kJ_per_mol_guessed_as_2RT_less": {"rev-vdW-DF2": 165.5, "r²SCAN-D4": 147.0, "r²SCAN+rVV10": 167.8, "PBE0-D4": 140.8, "range": "27.0 kJ/mol, 17% of their mean size"}}, {"change": "1/2 Ga2(CH2SiMe3)4(dmae)2, crystal → GaC12H32NOSi2 (the monomer), gas", "static_energy_kJ_per_mol": {"rev-vdW-DF2": 125.6, "r²SCAN-D4": 118.9, "r²SCAN+rVV10": 130.3, "PBE0-D4": 117.4, "range": "12.9 kJ/mol, 10% of their mean size"}, "enthalpy_at_298_K_kJ_per_mol_guessed_as_2RT_less": {"rev-vdW-DF2": 120.7, "r²SCAN-D4": 114.0, "r²SCAN+rVV10": 125.4, "PBE0-D4": 112.4, "range": "13.0 kJ/mol, 11% of their mean size"}}], "parts_of_the_first_static_energy_kJ_per_mol": {"parting_the_rigid_molecules_in_rev-vdW-DF2": 178.5, "their_relaxing_in_the_gas_in_rev-vdW-DF2": -8.0, "the_D4_term_of_r²SCAN-D4": 112.2, "the_D4_term_of_PBE0-D4": 172.6}, "in_rev-vdW-DF2": {"mean_bonds_Å": {"relaxed_crystal": {"Ga–O": 2.024, "Ga–C": 1.994, "Ga–N": 2.558}, "gas": {"Ga–O": 2.02, "Ga–C": 1.989, "Ga–N": 2.665}}, "crystal": {"density_g_per_cm3": 1.222, "short_contacts_between_molecules_Å": {"H···H": 2.19, "C···H": 2.82, "C···C": 3.73}, "space_group": "C2/c", "hall_symbol": "-C 2yc", "cell_Å_and_degrees": [9.749, 17.447, 21.475, 90.0, 98.554, 90.0], "fractional_sites": "Ga 0.4280 0.2093 0.6783; Si 0.2101 0.3608 0.6586; Si 0.2144 0.0720 0.6068; O 0.6120 0.2208 0.7300; N 0.6064 0.1990 0.6025; C 0.7381 0.1991 0.7096; C 0.6567 0.2743 0.5858; C 0.5645 0.1541 0.5453; C 0.7122 0.1584 0.6461; C 0.2669 0.4067 0.7376; C 0.0478 0.3021 0.6603; C 0.1589 0.4405 0.6000; C 0.0567 0.0567 0.6468; C 0.1661 0.1463 0.5434; C 0.7490 0.4793 0.5661; C 0.3574 0.3051 0.6349; C 0.3698 0.0997 0.6650; H 0.7976 0.1596 0.7441; H 0.8037 0.2504 0.7067; H 0.5765 0.3028 0.5524; H 0.6798 0.3106 0.6278; H 0.7524 0.2689 0.5637; H 0.4832 0.1854 0.5142; H 0.6527 0.1438 0.5190; H 0.5232 0.0982 0.5572; H 0.8111 0.1535 0.6264; H 0.6741 0.0998 0.6523; H 0.3466 0.4503 0.7327; H 0.3143 0.3641 0.7723; H 0.1808 0.4356 0.7562; H 0.0023 0.2837 0.6125; H 0.9690 0.3373 0.6789; H 0.0656 0.2504 0.6898; H 0.1249 0.4178 0.5523; H 0.2463 0.4798 0.5971; H 0.0720 0.4741 0.6135; H 0.0339 0.1070 0.6746; H 0.9647 0.0457 0.6113; H 0.0705 0.0069 0.6787; H 0.2546 0.1626 0.5198; H 0.0847 0.1233 0.5069; H 0.1260 0.1989 0.5627; H 0.8328 0.4862 0.5372; H 0.7804 0.4335 0.6007; H 0.6557 0.4597 0.5345; H 0.4469 0.3449 0.6398; H 0.3344 0.2909 0.5842; H 0.3569 0.0774 0.7120; H 0.4610 0.0693 0.6522"}, "gas": {"Ga2(CH2SiMe3)4(dmae)2": {"search": "The learned potential OrbMol-v2 relaxed 40 shaken starts, with any groups turned, and no other isomer tried. DFT relaxed the shape that it has in the crystal's start, and the potential's lowest. They ended within 0.3 kJ/mol.", "ligand_atoms_at_bonding_distance": "Ga has 2 C and 2 O (×2)", "dipole_D": 1.33, "structure_Å": "Ga -0.585 1.468 0.183; Ga 0.595 -1.442 -0.312; Si -2.680 1.141 2.795; Si -2.483 3.276 -1.947; Si 2.266 -2.210 2.506; Si 2.843 -2.346 -2.665; O 1.115 0.468 0.278; O -1.129 -0.505 -0.093; N 1.380 3.257 0.386; N -1.323 -3.111 -1.109; C 2.405 1.027 0.119; C -2.364 -0.921 -0.646; C 1.810 3.433 1.774; C 1.154 4.561 -0.233; C -1.950 -3.796 0.023; C -0.969 -4.082 -2.142; C 2.339 2.464 -0.386; C -2.180 -2.053 -1.650; C -2.298 -0.679 3.112; C -4.241 1.293 1.744; C -3.043 1.966 4.455; C -2.175 4.293 -3.509; C -4.069 2.286 -2.204; C -2.765 4.481 -0.521; C 1.787 -0.642 3.439; C 3.970 -1.992 1.723; C 2.402 -3.622 3.754; C 2.946 -4.015 -1.789; C 4.420 -1.382 -2.281; C 2.803 -2.672 -4.525; C -1.209 1.978 1.994; C -1.020 2.139 -1.645; C 0.957 -2.629 1.234; C 1.318 -1.369 -2.170; H 2.994 0.438 -0.608; H 2.953 0.986 1.082; H -3.050 -1.237 0.165; H -2.855 -0.079 -1.169; H 1.057 4.022 2.316; H 1.907 2.462 2.276; H 2.786 3.963 1.833; H 0.383 5.108 0.330; H 2.079 5.178 -0.246; H 0.808 4.435 -1.269; H -1.269 -4.570 0.402; H -2.150 -3.090 0.839; H -2.908 -4.278 -0.273; H -1.862 -4.618 -2.530; H -0.476 -3.577 -2.985; H -0.274 -4.826 -1.725; H 3.360 2.911 -0.358; H 2.003 2.466 -1.437; H -3.180 -2.446 -1.949; H -1.691 -1.661 -2.558; H -1.537 -0.782 3.903; H -1.895 -1.153 2.204; H -3.195 -1.232 3.438; H -4.495 2.349 1.555; H -5.100 0.835 2.262; H -4.139 0.794 0.768; H -3.303 3.029 4.324; H -2.166 1.917 5.121; H -3.885 1.478 4.974; H -2.024 3.640 -4.384; H -3.022 4.962 -3.732; H -1.274 4.920 -3.405; H -4.896 2.957 -2.490; H -3.952 1.543 -3.011; H -4.382 1.753 -1.293; H -1.888 5.125 -0.352; H -3.623 5.139 -0.737; H -2.979 3.951 0.421; H 0.913 -0.829 4.085; H 1.510 0.157 2.734; H 2.608 -0.285 4.082; H 4.729 -1.795 2.499; H 4.000 -1.153 1.011; H 4.281 -2.901 1.181; H 2.711 -4.559 3.263; H 1.435 -3.807 4.248; H 3.142 -3.396 4.539; H 2.073 -4.648 -2.014; H 3.845 -4.565 -2.111; H 3.000 -3.896 -0.695; H 4.577 -1.251 -1.199; H 5.300 -1.915 -2.677; H 4.401 -0.382 -2.747; H 1.915 -3.263 -4.806; H 2.764 -1.728 -5.093; H 3.693 -3.229 -4.859; H -0.346 1.804 2.662; H -1.376 3.071 1.982; H -1.126 1.241 -2.282; H -0.115 2.651 -2.015; H -0.001 -2.700 1.780; H 1.157 -3.637 0.827; H 1.491 -0.299 -2.389; H 0.494 -1.672 -2.839"}, "GaC12H32NOSi2 (the monomer)": {"search": "The learned potential OrbMol-v2 relaxed 40 shaken starts, with its groups turned and its ligands swung about the metal. DFT relaxed the shape that it has in the crystal's start, and the potential's lowest. The second ended lower, by 10.4 kJ/mol.", "net_unpaired_electrons": 0, "ligand_atoms_at_bonding_distance": "Ga has 2 C and 1 N and 1 O", "dipole_D": 5.26, "structure_Å": "Ga -0.466 -0.118 0.263; Si 2.277 -1.779 -0.295; Si -1.090 1.863 -2.222; O 0.689 1.005 1.244; N -1.419 -0.506 2.190; C 0.375 1.141 2.603; C -0.787 -1.651 2.873; C -2.875 -0.709 2.104; C -1.089 0.775 2.871; C 2.836 -1.797 1.506; C 2.992 -0.248 -1.125; C 2.963 -3.316 -1.153; C 0.192 3.096 -1.607; C -0.293 0.656 -3.435; C -2.449 2.801 -3.138; C 0.399 -1.779 -0.388; C -1.809 0.915 -0.769; H 0.529 2.186 2.940; H 1.039 0.511 3.240; H 0.302 -1.525 2.889; H -1.160 -1.736 3.911; H -1.026 -2.575 2.329; H -3.333 0.133 1.569; H -3.083 -1.635 1.550; H -3.323 -0.789 3.112; H -1.308 0.701 3.955; H -1.742 1.546 2.432; H 2.420 -2.656 2.059; H 2.525 -0.867 2.007; H 3.934 -1.864 1.573; H 2.724 -0.191 -2.192; H 4.093 -0.253 -1.062; H 2.630 0.665 -0.625; H 2.670 -3.343 -2.215; H 2.587 -4.239 -0.681; H 4.064 -3.342 -1.109; H -0.281 3.864 -0.972; H 0.966 2.605 -0.996; H 0.685 3.613 -2.446; H -1.020 -0.097 -3.781; H 0.088 1.185 -4.324; H 0.553 0.119 -2.979; H -3.215 2.112 -3.532; H -2.956 3.517 -2.471; H -2.040 3.369 -3.989; H 0.015 -2.647 0.179; H 0.076 -1.928 -1.434; H -2.298 1.637 -0.090; H -2.589 0.224 -1.138"}}}, "run_times": ["r²SCAN single point on a molecule, to choose its spin, in VASP (98 atoms): 75 s on 32 vCPUs (AMD EPYC).", "rev-vdW-DF2 relaxation of a crystal and its cell in VASP (196 atoms): 8,611 s on 16 vCPUs (AMD EPYC).", "single points on a crystal, up to r²SCAN+rVV10, in VASP (196 atoms): 3,772 s on 16 vCPUs (AMD EPYC).", "single points on a crystal, up to PBE0, in VASP (196 atoms): 17,244 s on 32 vCPUs (AMD EPYC).", "rev-vdW-DF2 single point on a molecule in its crystal's shape, in VASP (98 atoms): 219 s on 32 vCPUs (AMD EPYC).", "a search of a molecule's shapes, with the learned potential OrbMol-v2, 3 runs (49 to 98 atoms): 186 to 422 s each on 8 vCPUs (AMD EPYC, Intel Xeon).", "rev-vdW-DF2 relaxation of a molecule in VASP, 2 runs (98 atoms): 1,210 to 3,398 s each on 32 vCPUs (AMD EPYC).", "single points on a molecule, up to r²SCAN+rVV10, in VASP (98 atoms): 844 s on 32 vCPUs (Intel Xeon).", "single points on a molecule, up to PBE0, in VASP (98 atoms): 1,475 s on 32 vCPUs (Intel Xeon).", "r²SCAN single point on a molecule, to choose its spin, in VASP (49 atoms): 74 s on 16 vCPUs (AMD EPYC).", "rev-vdW-DF2 relaxation of a molecule in VASP, 2 runs (49 atoms): 916 to 1,521 s each on 16 vCPUs (AMD EPYC).", "single points on a molecule, up to r²SCAN+rVV10, in VASP (49 atoms): 653 s on 16 vCPUs (AMD EPYC).", "single points on a molecule, up to PBE0, in VASP (49 atoms): 396 s on 16 vCPUs (AMD EPYC)."]}